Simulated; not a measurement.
{"formula": "RbInO2", "space_group": "R-3m", "property": "spin–orbit splittings at the band edges", "method": {"name": "r²SCAN with spin–orbit coupling", "program": "dft", "known_error": "In our tests on 11 semiconductors with no atom heavier than tellurium, r²SCAN's split-off energies were typically 5% under the measured ones (in Carrier and Wei, arXiv:cond-mat/0403409), while its gaps are usually too narrow, and its spin splittings have had only one test against measurement (Sakano et al., arXiv:1205.3005)."}, "notes": ["The bands, and so the gap, were made self-consistent with spin–orbit coupling, with no atom moved.", "The crystal has an inversion, which with time reversal keeps every level twofold, so no band's spins are split.", "Coordinates of k are in the reciprocal axes of the conventional cell.", "The remaining notes are on the crystal's structure and ground state.", "The gap in r²SCAN is typically 20 to 30% too narrow, by our tests."], "values": {"r²SCAN_gap_without_the_coupling_eV": 2.77, "r²SCAN_gap_with_the_coupling_eV": 2.77, "valence_top_at": "zone-boundary point k = (0.5, 0, 0.5)", "conduction_bottom_at": "Γ", "valence_spin_splitting_meV": 0, "valence_spin_splitting_coefficient_α_eV_Å": 0, "conduction_spin_splitting_meV": 0, "conduction_spin_splitting_coefficient_α_eV_Å": 0}, "structure": {"cell": {"a": 3.346, "c": 19.199}, "sites": [["Rb", "3a", 0, 0, 0], ["In", "3b", 0, 0, 0.5], ["O", "6c", 0, 0, 0.225]], "relaxed_in": "r²SCAN", "starting_structure": "a calculated one, made by putting other elements into a structure from the Materials Project or the Crystallography Open Database and relaxing it with the learned potential PET-OMat"}, "ground_state": {"method": "r²SCAN", "program": "dft", "energy_above_hull_meV_per_atom": 0, "magnetic_order": "none"}, "notes_on_the_results": {"notes": ["Without the coupling, neither edge is a threefold level that lies clear of the other bands, so no split-off energy is given."]}, "run_times": {"this_property": ["r²SCAN+SOC single point with band energies (4 atoms, 196 k-points, with a search for the band edges over many further k-points): 10 s on 4 vCPUs (Intel Xeon)."]}}